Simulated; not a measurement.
{"formula": "NaCeIn2I6", "space_group": "R3", "property": "refractive index and optical absorption", "method": {"name": "r²SCAN+U by independent particles, moved to HSE06's gap, without excitons, local fields, phonons or spin–orbit coupling", "program": "dft", "known_error": "We have no test on magnets, and in our tests on 54 other crystals with direct gaps over 1.2 eV, it missed the refractive index measured below the gap by 3% on average."}, "notes": ["In a magnet one shift for all transitions is crude, and those within an ion's own shell, which colour many such crystals, are missing. If p, d or f levels of I form a band edge, spin–orbit coupling mixes them, which can brighten a weak or forbidden transition, though not one that parity forbids, and can shrink the spread between polarisations. r²SCAN+U misplaces the f levels of Ce, so the transitions from or to them are unreliable.", "Spin–orbit coupling, which is left out, splits a partly filled f shell, and may change the gap and this spectrum markedly.", "The onsets share the error of HSE06's gap. We have no test on such magnets, and in our tests on 44 magnetic insulators of 3d metals HSE06 missed the measured gap by 0.7 eV on average.", "The remaining notes are on the crystal's structure and ground state.", "In our tests on UO₂, CeO₂ and CeF₃, the gap in r²SCAN+U was about 1 to 3 eV too narrow (against the measured gaps in Chen and Kaltsoyannis, J. Phys. Chem. C 126, 11426, 2022; Lukens et al., Chemical Science, 2023; and Itoh et al., Journal of Luminescence, 2009).", "r²SCAN+U can choose the wrong magnetic order, or give one to a crystal that really has none."], "caution": "The crystal's structure or ground state is in some doubt; see the notes after the results.", "values": {"refractive_index_at_long_wavelengths": 1.98, "electronic_permittivity": 3.93, "refractive_index_at_589_nm": 2.06, "refractive_index_at_589_nm_by_polarisation": {"across c": 2.07, "along c": 2.03}, "birefringence_at_long_wavelengths": 0.028, "birefringence_at_589_nm": 0.035, "abbe_number": 19, "onset_of_direct_absorption_at_1_per_μm_eV": 3.53, "onset_above_band_gap_eV": 0.27, "onset_of_direct_absorption_at_10_per_μm_eV": 4.69, "direct_absorption_at_589_nm_per_μm": 0, "efficiency_of_an_ideal_solar_cell_0.5_μm_thick_by_direct_absorption_percent": 0.8}, "structure": {"cell": {"a": 8.522, "c": 21.514}, "sites": [["Na", "3a", 0, 0, 0], ["Ce", "3a", 0, 0, 0.495], ["In", "3a", 0, 0, 0.2918], ["In", "3a", 0, 0, 0.7972], ["I", "9b", 0.067, 0.3404, 0.5722], ["I", "9b", 0.0642, 0.7084, 0.0707]], "relaxed_in": "r²SCAN+U (U = 1 eV on Ce)", "starting_structure": "a calculated one from the Alexandria database"}, "ground_state": {"method": "r²SCAN+U", "program": "dft", "energy_above_hull_meV_per_atom": 31, "magnetic_order": "ferromagnetic", "kind_of_order_is_decided_in_this_method": false}, "notes_on_the_results": {"notes": ["Every transition is moved up by 1.46 eV, which makes the least direct gap 3.35 eV, as in HSE06. The band gap in HSE06 is 3.26 eV, and without a phonon or the flip of a spin nothing is absorbed between the two.", "The transition across r²SCAN+U's least direct gap, at Γ, is forbidden or nearly so: its Kane energy 2|p|²/m is under 0.01 eV. The first transition at that point whose mean Kane energy is 1 eV or more lies 2.07 eV higher.", "Some polarisation reaches 1 per μm at 3.51 eV, and at 3.64 eV all of them do, a spread of 0.13 eV. By axis, it is first reached at 3.51 eV across c and 3.64 eV along c. In between, the strongest absorption falls back to 1.6 per μm, at 3.62 eV.", "Up to 10 eV, the mean ε₂, smoothed by 0.1 eV, has peaks of 0.16 at 3.6 eV, 3.2 at 4.9 eV and 8.6 at 6.4 eV.", "The remaining notes are on the crystal's structure and ground state.", "The magnetic order is undecided, since the lowest states are too close to rank with confidence. The spins lie 8.5 Å or more apart and hardly couple, so they would be paramagnetic at all but the lowest temperatures."]}, "run_times": {"this_property": ["HSE06 single point with band energies (10 atoms, 16 k-points, bands at 3 k-points, spin-polarised): 2.5 min on 16 vCPUs (Intel Xeon).", "r²SCAN+U single point with independent-particle optics, 2 runs (10 atoms, 128 k-points, spin-polarised): 4.3 min (1 k-point for the optics, 36 empty bands) and 12 min (86 empty bands, k·p interpolation between the k-points) on 16 vCPUs (Intel Xeon).", "Together these used 5.1 vCPU-hours."]}}